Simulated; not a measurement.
{"formula": "C24H24BN", "space_group": "I-42m", "property": "relaxed structure and formation energy", "method": {"name": "r²SCAN+rVV10", "program": "dft", "known_error": "On molecular and organic crystals with hydrogen in our tests, none with a Hubbard U, it put 14 formation energies 0.1 eV per atom below their measured enthalpies, and made volumes 5% too small, on average. Its competing phases and elements may have used any of our builds. Put on one zero, their energies agreed within 0.13 meV per atom in nine of ten, but about one magnetic run in fifty ended in another state."}, "notes": ["A learned potential took the relaxation's first steps, and DFT finished it. No distortion of lower symmetry was looked for, except any that an order of spins or orbitals brings, so the crystal may be unstable against one.", "The hull is built from a list of measured and predicted phases of these elements, in the same method. Most of those were relaxed by a learned potential and then loosely by DFT, which in a few left the potential's cell as it was.", "The formation energy leaves out zero-point energy, which matters with so much hydrogen, and in our tests those of compounds rich in N–H bonds lay 0.06 to 0.19 eV per atom below their measured enthalpies.", "The cohesive energy is relative to free atoms, and not to free molecules.", "An organic compound can lie far above the hull and still keep, since its bonds change only over high barriers.", "The groups are judged by their atoms' distances, and leave out bonds to metals.", "A label such as C1 counts that element's sites, in the structure's order.", "The formation energy is relative to graphite, H₂ molecules, α-rhombohedral B and N₂ molecules.", "Our list of phases has no other structure of this formula, so none was compared.", "In a crystal of molecules, the gap in r²SCAN+rVV10 was typically 35 to 45% narrower than by G₀W₀ in our tests."], "structure": {"cell": {"a": 11.035, "c": 7.994}, "sites": [["C", "8i", 0.0824, 0.0824, 0.1265], ["C", "8i", 0.2104, 0.2104, 0.3808], ["C", "16j", 0.0398, 0.1925, 0.1925], ["C", "16j", 0.1021, 0.2557, 0.3166], ["H", "8i", 0.0533, 0.0533, 0.4255], ["H", "8i", 0.2422, 0.2422, 0.98], ["H", "16j", 0.0458, 0.2286, 0.8518], ["H", "16j", 0.065, 0.3397, 0.3654], ["B", "2a", 0, 0, 0], ["N", "2b", 0, 0, 0.5]], "relaxed_in": "r²SCAN+rVV10", "before_relaxation": {"source": "a measured one from the Crystallography Open Database", "space_group": "I-42m", "cell": {"a": 11.121, "c": 8.003}, "sites": [["C", "8i", 0.082, 0.082, 0.1267], ["C", "8i", 0.2096, 0.2096, 0.3811], ["C", "16j", 0.04, 0.1915, 0.1931], ["C", "16j", 0.102, 0.2544, 0.3176], ["H", "8i", 0.0491, 0.0491, 0.4288], ["H", "8i", 0.2431, 0.2431, 0.9807], ["H", "16j", 0.0455, 0.228, 0.8516], ["H", "16j", 0.0649, 0.3379, 0.3653], ["B", "2a", 0, 0, 0], ["N", "2b", 0, 0, 0.5]]}}, "values": {"formation_energy_eV_per_atom": -0.023, "energy_above_hull_meV_per_atom": 188, "cohesive_energy_eV_per_atom": 5.07, "band_gap_eV": 4.03, "gap_is_direct": false, "least_direct_gap_eV": 4.09, "density_g_per_cm3": 1.15, "volume_Å3_per_atom": 9.74, "magnetic_order": "none", "covalent_groups_of_non_metals_per_formula_unit": {"C24H20B": 1, "NH4": 1}, "dimensions_of_bonding": 0, "is_polar": false, "nearest_neighbours_Å": {"H–N": 1.02, "C–H": 1.08, "C–C": 1.39, "C–B": 1.64}, "neighbours": {"C1": "2 C at 1.41 Å (116° apart) and 1 B at 1.64 Å", "C2, C3 and C4": "1 H at 1.08 to 1.09 Å and 2 C at 1.39 to 1.41 Å (C–C–C 119 to 122°)", "H1": "1 N at 1.02 Å", "H2, H3 and H4": "1 C at 1.08 to 1.09 Å", "B": "4 C at 1.64 Å", "N": "4 H at 1.02 Å"}, "lowest_mixture_of_other_formulas": [{"formula": "CH4", "space_group": "I-43m", "share_of_atoms": 0.6, "formation_energy_eV_per_atom": -0.258, "structure_is_from": "the Materials Project"}, {"formula": "C", "share_of_atoms": 0.36}, {"formula": "BN", "space_group": "P6_3/mmc", "share_of_atoms": 0.04, "formation_energy_eV_per_atom": -1.409, "structure_is_from": "the Materials Project"}], "energy_above_that_mixture_meV_per_atom": 188}, "measured": ["Measured at 20 K: a = 11.121 Å and c = 8.003 Å (Steiner and Mason, Acta Crystallographica B, 2000; COD 2102029). The relaxed volume is 1.6% smaller. In the measured cell, the relaxed fractional coordinates put every atom within 0.08 Å of its measured place."], "notes_on_the_results": {"notes": ["The strongest bonds, judged by their lengths, form separate C₂₄H₂₀B and NH₄ groups, and the shortest contact between those is H–H at 2.40 Å. That joins two of one kind of part, and not parts of different kinds. Between atoms other than H it is C–N at 3.25 Å.", "No moments survive from a start with parallel spins.", "The band gap is indirect, from the zone-boundary point k = (0.5, 0, 0.5) to a point near k = (0, 0, 0.34). The least direct gap lies at a point near k = (0.03, 0, 0.46). Here k is in the reciprocal axes of the conventional cell."]}, "run_times": {"relaxation_and_ground_state": ["The learned potential PET-MAD, first guess at the structure, which DFT may not use (50 atoms): 33 s on 4 vCPUs (AMD EPYC).", "r²SCAN+rVV10 single point (50 atoms, 3×3×3 k-mesh, spin-polarised): 10 s on 16 vCPUs (AMD EPYC).", "r²SCAN+rVV10 relaxation, 2 runs (50 atoms): 13 s (96 k-points, 2 steps) and 20 s (3×3×3 k-mesh, 9 steps) on 16 vCPUs (AMD EPYC).", "r²SCAN+rVV10 single point with band energies, 3 runs (50 atoms, 3×3×3 k-mesh): from 13 s (bands at 25 k-points) to 21 s (bands at 40 k-points) on 16 vCPUs (AMD EPYC), summing to 52 s.", "Together these used 28 vCPU-minutes."]}}